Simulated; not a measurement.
{"formula": "BaAg2SiTe2S2", "space_group": "Fmm2", "property": "spin–orbit splittings at the band edges", "method": {"name": "r²SCAN with spin–orbit coupling", "program": "dft", "known_error": "In our tests on 11 semiconductors with no atom heavier than tellurium, r²SCAN's split-off energies were typically 5% under the measured ones (in Carrier and Wei, arXiv:cond-mat/0403409), while its gaps are usually too narrow, and its spin splittings have had only one test against measurement (Sakano et al., arXiv:1205.3005)."}, "notes": ["The bands, and so the gap, were made self-consistent with spin–orbit coupling, with no atom moved.", "Coordinates of k are in the reciprocal axes of the conventional cell.", "The remaining notes are on the crystal's structure and ground state.", "r²SCAN+rVV10 puts Cu's and Ag's filled d levels too high, so such a compound's gap is typically 0.6 to 1.1 eV too narrow, and can close."], "values": {"r²SCAN_gap_without_the_coupling_eV": 1.22, "r²SCAN_gap_with_the_coupling_eV": 1.22, "valence_top_at": "zone-boundary point k = (0, 0, 1)", "conduction_bottom_at": "Γ", "valence_spin_splitting_meV": 0, "valence_spin_splitting_coefficient_α_eV_Å": 0.08, "conduction_spin_splitting_meV": 0, "conduction_spin_splitting_coefficient_α_eV_Å": 0.06}, "structure": {"cell": {"a": 9.722, "b": 10.676, "c": 8.297}, "sites": [["Ag", "8b", 0.25, 0.25, 0], ["Ba", "4a", 0, 0, 0.2184], ["Si", "4a", 0, 0, 0.6915], ["Te", "8c", 0, 0.1939, 0.8641], ["S", "8d", 0.1835, 0, 0.5553]], "relaxed_in": "r²SCAN+rVV10", "starting_structure": "a calculated one from the Open Quantum Materials Database"}, "ground_state": {"method": "r²SCAN+rVV10", "program": "dft", "energy_above_hull_meV_per_atom": 82, "magnetic_order": "none"}, "notes_on_the_results": {"notes": ["Without the coupling, neither edge is a threefold level that lies clear of the other bands, so no split-off energy is given.", "Spins at the valence edge: the band's two branches lie within 1 meV of each other. Near the zone-boundary point k = (0, 0, 1) they part by 2αk, with a linear coefficient α of 0.08 eV Å along [1 0 0] and next to nothing across it. The spins keep mostly to one axis, along [0 1 0]. Their component along it makes up 100% of their squared length, with each direction of k weighted by its splitting squared. Rashba's pattern makes up 48% of the spins' squared length, with the same weights.", "Spins at the conduction edge: the band's two branches lie within 1 meV of each other. Near Γ they part by 2αk, with a linear coefficient α of 0.06 eV Å along [1 0 0] and next to nothing across it. The spins keep mostly to one axis, along [0 1 0]. Their component along it makes up 99% of their squared length, with each direction of k weighted by its splitting squared. Rashba's pattern makes up 40% of the spins' squared length, with the same weights."]}, "run_times": {"this_property": ["r²SCAN single point, 2 runs (8 atoms): 18 s (4×4×4 k-mesh) and 30 s (192 k-points) on 4 vCPUs (Intel Xeon).", "r²SCAN single point with band energies, 2 runs (8 atoms, 4×4×4 k-mesh): 19 s (bands at 8 k-points) and 47 s (bands at 66 k-points) on 4 vCPUs (Intel Xeon).", "r²SCAN+SOC single point with band energies (8 atoms, 4×4×4 k-mesh, with a search for the band edges over many further k-points): 34 s on 16 vCPUs (Intel Xeon).", "Together these used 17 vCPU-minutes."]}}